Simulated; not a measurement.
{"formula": "Mn3AlC2", "space_group": "P6_3/mmc", "property": "electric field gradients and quadrupole couplings", "method": {"name": "r²SCAN", "program": "dft", "known_error": "In our tests on 74 crystals, none a known magnet or with a U, 83 quadrupole couplings lay typically 10% from the measured ones, but small ones can be far off, and in four salts with nearly degenerate d orbitals Fe's Mössbauer splittings were mostly 1.6 to 3 times too large."}, "notes": ["The gradients are for atoms at rest. Vzz is the tensor's principal value of largest size. A coupling is the size of eQVzz/h, for the isotope's tabulated quadrupole moment Q (Stone, IAEA, INDC(NDS)-0833, 2021). A site's number counts its element's sites in the structure's order.", "The gradients are those of the magnetic state, whose order, uneven filling of the orbitals or slight distortion can give a site a gradient or an asymmetry that the structure's symmetry forbids. Where it makes a site's atoms differ, the largest is given. An NQR line leaves out the hyperfine field of that order, which would split it.", "The remaining notes are on the crystal's structure and ground state.", "r²SCAN can give a metal moments that are too large, or that the real one lacks, and can choose the wrong order."], "caution": "Some of these results are doubtful; see the notes after them.", "values": {"sites": {"Mn1": {"Vzz_1e21_V_per_m2": 1.29, "asymmetry": 0.0, "isotope": "55Mn", "quadrupole_coupling_size_MHz": 10.3, "highest_NQR_line_MHz": 3.08}, "Mn2": {"Vzz_1e21_V_per_m2": -0.22, "asymmetry": 0.0, "isotope": "55Mn", "quadrupole_coupling_size_MHz": 1.74, "highest_NQR_line_MHz": 0.521}, "Al": {"Vzz_1e21_V_per_m2": -2.72, "asymmetry": 0.0, "Vzz_axis": "along c", "isotope": "27Al", "quadrupole_coupling_size_MHz": 9.65, "highest_NQR_line_MHz": 2.89}, "C": {"Vzz_1e21_V_per_m2": 0.65, "asymmetry": 0.0}}}, "structure": {"cell": {"a": 2.909, "c": 17.196}, "sites": [["Mn", "2a", 0, 0, 0], ["Mn", "4f", "1/3", "2/3", 0.1267], ["Al", "2b", 0, 0, 0.25], ["C", "4f", "1/3", "2/3", 0.5719]], "relaxed_in": "r²SCAN", "starting_structure": "a calculated one from the Open Quantum Materials Database"}, "ground_state": {"method": "r²SCAN", "program": "dft", "energy_above_hull_meV_per_atom": 50, "magnetic_order": "antiferromagnetic"}, "notes_on_the_results": {"notes": ["By Löwdin's projections, Al's p orbital along the axis of Vzz holds 0.98 electrons, and the two across it 0.72 each on average. These counts move charge from anions to cations, so they compare only between sites with like neighbours, and to about 0.03 electron. In our tests such counts followed large changes of a gradient, but not always those of about 10%.", "At Mn1, Mn2 and C, a coarser mesh of k-points may change the gradient by up to a quarter, or by 0.04 × 10²¹ V/m² where it is small.", "The remaining notes are on the crystal's structure and ground state.", "Against the structure on which the magnetic orders were first compared, the lowest one's relaxation strains the crystal by up to 1.1% and shifts atoms by up to 0.05 Å."]}, "run_times": {"this_property": ["r²SCAN single point with electric field gradients, 2 runs (12 atoms, spin-polarised): 23 s (867 k-points) and 41 s (1,936 k-points) on 16 vCPUs.", "r²SCAN single point (12 atoms, 867 k-points, spin-polarised): 33 s on 16 vCPUs (Intel Xeon).", "Together these used 26 vCPU-minutes."]}}